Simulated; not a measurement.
{"formula": "CsTaH2Cl8", "space_group": "P-1", "property": "relaxed structure and formation energy", "method": {"name": "r²SCAN+rVV10", "program": "dft"}, "notes": ["The values with spin–orbit coupling rest on a further run, with no atom moved. All the others leave it out.", "The hull is built from a list of measured and predicted phases of these elements, in the same method. Most of those were relaxed by a learned potential and then loosely by DFT, which in a few left the potential's cell as it was.", "In our tests the cohesive energies of 22 transition metals missed by 0.4 eV per atom on average, and a compound carries its elements' errors in proportion.", "A label such as Cl1 counts that element's sites, in the structure's order.", "The formation energy is relative to bcc Cs, bcc Ta, H₂ molecules and Cl₂ molecules.", "Our list of phases has no other structure of this formula, so none was compared.", "The gap of a halide in r²SCAN+rVV10 is typically 25 to 35% too narrow, by our tests."], "caution": "Some of these results are doubtful; see the notes after them.", "structure": {"cell": {"a": 6.305, "b": 6.251, "c": 8.848, "alpha": 90.89, "beta": 61.19, "gamma": 81.37}, "sites": [["Cs", "1a", 0, 0, 0], ["Ta", "1b", 0, 0, 0.5], ["H", "2i", 0.5431, 0.6053, 0.275], ["Cl", "2i", 0.008, 0.301, 0.6577], ["Cl", "2i", 0.307, 0.1053, 0.2422], ["Cl", "2i", 0.3069, 0.787, 0.5444], ["Cl", "2i", 0.3298, 0.4498, 0.8911]], "relaxed_in": "r²SCAN+rVV10", "before_relaxation": {"source": "a calculated one from the Alexandria database", "space_group": "P-1", "cell": {"a": 6.756, "b": 6.81, "c": 9.584, "alpha": 74.32, "beta": 74.82, "gamma": 73.88}, "sites": [["Cs", "1a", 0, 0, 0], ["Ta", "1b", 0, 0, 0.5], ["H", "2i", 0.4577, 0.7213, 0.2594], ["Cl", "2i", 0.1004, 0.2114, 0.6169], ["Cl", "2i", 0.1127, 0.2107, 0.2661], ["Cl", "2i", 0.3417, 0.7765, 0.4854], ["Cl", "2i", 0.4725, 0.2987, 0.8786]]}}, "values": {"formation_energy_eV_per_atom": -1.484, "energy_above_hull_meV_per_atom": 10, "cohesive_energy_eV_per_atom": 3.51, "band_gap_eV": 3.1, "gap_is_direct": false, "least_direct_gap_eV": 3.14, "density_g_per_cm3": 3.31, "volume_Å3_per_atom": 25.04, "magnetic_order": "none", "formation_energy_with_spin_orbit_eV_per_atom": -1.483, "band_gap_with_spin_orbit_eV": 3.03, "least_direct_gap_with_spin_orbit_eV": 3.07, "dimensions_of_bonding": 3, "is_polar": false, "nearest_neighbours_Å": {"H–Cl": 1.3, "Ta–Cl": 2.35, "Cs–Cl": 3.57}, "neighbours": {"Cs": "12 Cl at 3.57 to 3.77 Å [CsCl₁₂ cuboctahedron]", "Ta": "6 Cl (2 at 2.35, 2 at 2.36 and 2 at 2.38 Å) [TaCl₆ octahedron]", "H": "1 Cl at 1.30 Å, facing 1 Cl at 2.28 Å (Cl–H···Cl 165°)", "Cl1": "1 Ta at 2.35 Å and 1 Cs at 3.57 Å", "Cl2": "1 Ta at 2.36 Å and 2 Cs at 3.62 and 3.77 Å", "Cl3": "1 H at 2.28 Å (bonded to another atom), 1 Ta at 2.38 Å and 1 Cs at 3.65 Å", "Cl4": "1 H at 1.30 Å and 2 Cs at 3.59 and 3.61 Å (Cs–Cl–Cs 120°)"}, "lowest_mixture_of_other_formulas": [{"formula": "CsTaCl6", "space_group": "C2/c", "share_of_atoms": 0.667, "formation_energy_eV_per_atom": -1.925, "structure_is_from": "the Materials Project"}, {"formula": "HCl", "space_group": "Cmc2_1", "share_of_atoms": 0.333, "formation_energy_eV_per_atom": -0.632, "structure_is_from": "the Materials Project"}], "energy_above_that_mixture_meV_per_atom": 10}, "notes_on_the_results": {"notes": ["DFT reaches this structure both by itself and after a learned potential has taken the relaxation's first steps. No distortion of lower symmetry was looked for, except any that an order of spins or orbitals brings, so the crystal may be unstable against one.", "The crystal's relaxation moved far from the starting structure.", "The crystal's strongest bonds, judged by their lengths, formed layers before its relaxation, and now form a three-dimensional network. A bond that joins them, Cs–Cl, has shortened from 5.19 to 3.59 Å.", "No moments survive from a start with parallel spins.", "The band gap is indirect, from a point near k = (0.16, −0.4, 0.52) to the zone-boundary point k = (0.5, 0.5, 0). The least direct gap lies at the zone-boundary point k = (0.5, 0.5, 0). Here k is in the reciprocal axes of the conventional cell."], "on_the_method": {"known_error": "On compounds with a large volume per atom in our tests, it missed measured formation enthalpies by 0.06 eV per atom and volumes by 1.7% on average. Its competing phases and elements may have used any of our builds. Put on one zero, their energies agreed within 0.13 meV per atom in nine of ten, but about one magnetic run in fifty ended in another state."}}, "run_times": {"relaxation_and_ground_state": ["The learned potential PET-MAD, first guess at the structure, which DFT may not use (12 atoms): 16 s on 4 vCPUs (AMD EPYC).", "r²SCAN+rVV10 single point, 3 runs (12 atoms): from 4 s (144 k-points) to 10 s (32 k-points, spin-polarised) on 16 vCPUs, summing to 23 s.", "r²SCAN+rVV10 single point (12 atoms, 30 k-points): 6 s on 4 vCPUs (AMD EPYC).", "r²SCAN+rVV10 relaxation, 3 runs (12 atoms): from 6 s (30 k-points, 2 steps) to 12 s (18 k-points, 10 steps) on 16 vCPUs (Intel Xeon), summing to 28 s.", "r²SCAN+rVV10 single point with band energies, 3 runs (12 atoms, 45 k-points): from 10 s (bands at 145 k-points) to 11 s (bands at 53 k-points) on 16 vCPUs (Intel Xeon), summing to 31 s.", "r²SCAN+rVV10+SOC single point with band energies (12 atoms, 30 k-points, bands at 14 k-points): 10 s on 16 vCPUs (Intel Xeon).", "Together these used 26 vCPU-minutes."]}}